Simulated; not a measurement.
{"formula": "C3H5N3O2", "space_group": "Pna2_1", "property": "effective masses", "method": {"name": "r²SCAN+rVV10 without spin–orbit coupling or phonons, as the bare bands' conductivity masses, averaged over each edge's carriers at 300 K", "program": "The DFT code and BoltzTraP2 26.3.1"}, "notes": ["A carrier's mass is the harmonic mean over directions.", "The distance to the next band is the least at one k-point, among the states within 0.1 eV of the edge.", "A density-of-states mass gives the effective density of states at 300 K, and can lie under the conductivity mass where a band isn't parabolic.", "Values are capped at 50 mₑ. A heavier mass is only rough, and the interpolation's noise can make it far too light.", "Coordinates of k are in the reciprocal axes of the conventional cell.", "The remaining notes are on the crystal's structure and ground state.", "In a crystal of molecules, the gap in r²SCAN+rVV10 was typically 35 to 45% narrower than by G₀W₀ in our tests."], "caution": "The crystal's structure or ground state is in some doubt; see the notes after the results.", "values": {"electron_mass_mₑ": 6.4, "electron_masses_by_direction_mₑ": {"along c": 2.9, "along b": 11, "along a": 34}, "electron_density_of_states_mass_mₑ": 5.6, "effective_density_of_conduction_states_at_300_K_per_cm3": 3.3e+20, "conduction_bottom_at": "Γ", "distance_to_the_next_conduction_band_eV": 0.0, "hole_mass_mₑ": 6.2, "hole_masses_by_direction_mₑ": {"along b": 3.5, "along c": 5.2, "along a": "over 50"}, "hole_density_of_states_mass_mₑ": 7.6, "effective_density_of_valence_states_at_300_K_per_cm3": 5.2e+20, "valence_top_at": "zone-boundary point k = (0.5, 0.5, 0.5)", "distance_to_the_next_valence_band_eV": 0.0}, "structure": {"cell": {"a": 18.895, "b": 6.703, "c": 3.646}, "sites": [["C", "4a", 0.096, 0.0594, 0], ["C", "4a", 0.1193, 0.583, 0.4339], ["C", "4a", 0.1859, 0.8998, 0.2848], ["H", "4a", 0.0204, 0.854, 0.2058], ["H", "4a", 0.074, 0.5726, 0.6179], ["H", "4a", 0.1117, 0.4813, 0.2036], ["H", "4a", 0.1673, 0.5423, 0.5817], ["H", "4a", 0.2009, 0.1805, 1.0248], ["O", "4a", 0.0616, 0.189, 0.8361], ["O", "4a", 0.2455, 0.866, 0.4082], ["N", "4a", 0.0722, 0.8778, 0.1142], ["N", "4a", 0.127, 0.7859, 0.3084], ["N", "4a", 0.1658, 0.069, 0.0966]], "relaxed_in": "r²SCAN+rVV10", "starting_structure": "a measured one from the Crystallography Open Database"}, "ground_state": {"method": "r²SCAN+rVV10", "program": "dft", "energy_above_hull_meV_per_atom": 161, "magnetic_order": "none"}, "notes_on_the_results": {"notes": ["Holes, whose edge lies at the zone-boundary point k = (0.5, 0.5, 0.5): 3.55 mₑ along b, 5.16 along c and 91 along a, with a harmonic mean of 6.16. Their density-of-states mass, with all bands and valleys, is 7.56 mₑ. Two bands meet at the edge, to within 5 meV.", "The remaining notes are on the crystal's structure and ground state.", "Its volume ends 8% smaller and its cell's c ends 6% shorter than in the measured structure from which it began. The calculation leaves out thermal and zero-point expansion.", "Another structure of this formula, a measured one (COD 4508921) in space group P-1, made of separate C₃H₃O₄ and C₃H₇N₆ groups, lies 101 meV per atom below the crystal."], "on_the_method": {"known_error": "We have no test on crystals of molecules or on bands as narrow as its electrons' and holes', whose masses depend strongly on the functional, and whose real carriers often hop as small polarons."}}, "run_times": {"this_property": ["r²SCAN+rVV10 single point with band energies, 5 runs (52 atoms, 20 k-points): from 7 s (bands at 1 k-point) to 90 s (bands at 320 k-points) on 16 vCPUs, summing to 4.0 min.", "BoltzTraP2, band interpolation and Boltzmann transport (52 atoms, 8 bands, 126 irreducible k-points): 7 s on 4 vCPUs (Intel Xeon).", "Together these used 64 vCPU-minutes."]}}